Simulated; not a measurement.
{"formula": "CrRhIr6", "space_group": "P4/mmm", "property": "Mössbauer parameters", "of": {"nucleus": "193Ir"}, "method": {"name": "r²SCAN", "program": "dft", "known_error": "These runs use the DFT code's usual PAW data, as the ground state did."}, "notes": ["The hyperfine field rests on the calculated magnetic order, leaves out its orbital and dipolar parts, which can be as large, and isn't given as a value. It has hardly been tested at this nucleus, and may be several times off.", "Spin–orbit coupling is left out, which can move the gradients at and beside Ir. In our tests it moved some heavy elements' by next to nothing, and Bi's in Bi₂Se₃ by over half.", "The gradients are those of the magnetic state, whose order, uneven filling of the orbitals or slight distortion can give a site a gradient or an asymmetry that the structure's symmetry forbids.", "The remaining notes are on the crystal's structure and ground state.", "r²SCAN puts the magnetic metals Cr, Fe and Co too low in energy beside many of their compounds, so one that has been made can seem unstable, most of all where that element is among its competing phases.", "r²SCAN can give a metal moments that are too large, or that the real one lacks, and can choose the wrong order."], "caution": "Some of these results are doubtful; see the notes after them.", "structure": {"cell": {"a": 3.819, "c": 7.647}, "sites": [["Cr", "1a", 0, 0, 0], ["Rh", "1b", 0, 0, 0.5], ["Ir", "1c", 0.5, 0.5, 0], ["Ir", "1d", 0.5, 0.5, 0.5], ["Ir", "4i", 0, 0.5, 0.2473]], "relaxed_in": "r²SCAN", "starting_structure": "a calculated one from the Alexandria database"}, "values": {"sites": {"Ir1": {"isomer_shift_mm_per_s": 0.62, "quadrupole_splitting_mm_per_s": -1.16, "Vzz_1e21_V_per_m2": -7.54, "asymmetry": 0, "Vzz_axis": "along c", "contact_hyperfine_field_T": null}, "Ir2": {"isomer_shift_mm_per_s": 0.27, "quadrupole_splitting_mm_per_s": 0.12, "Vzz_1e21_V_per_m2": 0.75, "asymmetry": 0, "Vzz_axis": "along c", "contact_hyperfine_field_T": null}, "Ir3": {"isomer_shift_mm_per_s": 0.46, "quadrupole_splitting_mm_per_s": -0.44, "Vzz_1e21_V_per_m2": -2.87, "asymmetry": 0.17, "Vzz_axis": "at right angles to c", "contact_hyperfine_field_T": null}}, "mean_isomer_shift_mm_per_s": 0.46}, "ground_state": {"method": "r²SCAN", "program": "dft", "energy_above_hull_meV_per_atom": 18, "magnetic_order": "antiferromagnetic"}, "notes_on_the_results": {"notes": ["The parameters are for atoms at rest. Velocities are for the γ ray of 73 keV. The splitting has the sign of eQVzz, for the ground level's tabulated quadrupole moment Q of +751 mb (Stone, IAEA, INDC(NDS)-0833, 2021). A site's number counts its element's sites in the structure's order.", "At Ir1 the calculation gives a contact hyperfine field of size 34.0 T.", "At Ir2, a coarser mesh of k-points changes the quadrupole splitting by 0.01 mm/s.", "At Ir2 the calculation gives a contact hyperfine field of zero.", "At Ir3, a coarser mesh of k-points changes the quadrupole splitting by 0.06 mm/s.", "At Ir3 the calculation gives a contact hyperfine field of size 25.5 T.", "By Löwdin's projections in the DFT code, Ir1's d orbitals hold 7.85 electrons, and dxy + dx²−y² − (dxz + dyz)/2 − dz² is +0.05, with z along the axis of Vzz; Ir2's d orbitals hold 7.88 electrons, and dxy + dx²−y² − (dxz + dyz)/2 − dz² is +0.03, with z along the axis of Vzz; Ir3's d orbitals hold 7.86 electrons, and dxy + dx²−y² − (dxz + dyz)/2 − dz² is +0.04, with z along the axis of Vzz. These counts move charge from anions to cations, so they compare only between sites with like neighbours, and to about 0.03 electron. A positive imbalance makes Vzz more positive, but uneven p orbitals, which aren't counted, often outweigh it.", "The isomer shift is against Ir metal, from the density at the nucleus by a straight line that is fitted to the measured shifts of 7 sites. So few sites make the known error itself unsure, and five of them are complex ions, which we calculated in salts of our own choice."]}, "run_times": {"this_property": ["r²SCAN single point with electric field gradients (16 atoms, 864 k-points, spin-polarised): 84 s on 16 vCPUs (Intel Xeon).", "r²SCAN single point with electric field gradients on a coarser k-mesh as a check (16 atoms, 392 k-points, spin-polarised): 2.4 min on 4 vCPUs (Intel Xeon).", "r²SCAN single point (16 atoms, 392 k-points, spin-polarised): 32 s on 16 vCPUs (AMD EPYC).", "Together these used 41 vCPU-minutes."]}}